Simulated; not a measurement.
{"formula": "Ga2Te2S", "space_group": "Imm2", "property": "electronic permittivity and Born charges", "method": {"name": "HSE06 perturbation theory, with the ions held, on the structure from r²SCAN+rVV10", "program": "dft", "known_error": "In our tests of HSE06 on 19 crystals without moments, the electronic permittivity was typically 2% from the measured one, and at worst 35% too low."}, "notes": ["The indices and the reflectance, at normal incidence, hold well below the gap and above the vibrations, and the polarisability is by Clausius and Mossotti's relation. A single permittivity is a mean over directions, and the single index and the reflectance follow from the mean electronic permittivity. The principal indices are listed lowest first, and the birefringence is their spread.", "Tensors have x along a and y in the plane of a and b, and a Born tensor is that of the atom at its site's listed position, with a row for each direction of the field.", "The structure's stability wasn't tested in HSE06.", "The values leave out spin–orbit coupling.", "The remaining notes are on the crystal's structure and ground state.", "The gap in r²SCAN+rVV10 is typically 20 to 30% too narrow, by our tests.", "With spin–orbit coupling a gap in r²SCAN+rVV10 is usually too narrow, so it needn't be nearer the real one than the gap without."], "structure": {"cell": {"a": 4.109, "b": 11.98, "c": 5.752}, "sites": [["Ga", "4d", 0, 0.1501, 0], ["Te", "4d", 0, 0.3463, 0.2066], ["S", "2a", 0, 0, 0.2287]], "relaxed_in": "r²SCAN+rVV10", "starting_structure": "a calculated one, made by putting other elements into a structure from the Materials Project or the Crystallography Open Database and relaxing it with the learned potential PET-OMat"}, "values": {"electronic_permittivity": 7.52, "refractive_index": 2.74, "principal_refractive_indices": [2.626, 2.778, 2.818], "birefringence": 0.191, "reflectance_below_the_gap": 0.217, "electronic_polarisability_Å3_per_formula_unit": 23.1, "electronic_permittivity_tensor": [[7.94, 0, 0], [0, 7.72, 0], [0, 0, 6.9]], "born_charges_e": [{"site": "Ga", "mean": 2.67, "tensor": [[2.87, 0, 0], [0, 2.74, -0.6], [0, 0.75, 2.39]]}, {"site": "Te", "mean": -1.58, "tensor": [[-2.27, 0, 0], [0, -1.04, -0.66], [0, -0.38, -1.42]]}, {"site": "S", "mean": -2.18, "tensor": [[-1.21, 0, 0], [0, -3.4, 0], [0, 0, -1.93]]}]}, "ground_state": {"method": "r²SCAN+rVV10", "program": "dft", "energy_above_hull_meV_per_atom": 35, "magnetic_order": "none"}, "run_times": {"this_property": ["HSE06 single point (5 atoms, 36 k-points): 12 s on 16 vCPUs (Intel Xeon).", "HSE06 DFPT permittivity and Born charges with their ground state (5 atoms, 36 k-points, 600-point non-uniform k-mesh for the field's response in a reduced basis, 12-point k-mesh for the exact exchange in that response): 11 min on 32 vCPUs (Intel Xeon).", "Together these used 6.2 vCPU-hours."]}}